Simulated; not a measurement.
{"formula": "ZrTi2Ni2Pd2As4", "space_group": "Pm", "property": "relaxed structure and formation energy", "method": {"name": "r²SCAN", "program": "dft", "known_error": "On compounds other than oxides and halides in our tests, it missed measured formation enthalpies by 0.06 eV per atom and volumes by 1.6% on average. Its competing phases and elements may have used any of our builds. Put on one zero, their energies agreed within 0.13 meV per atom in nine of ten, but about one magnetic run in fifty ended in another state."}, "notes": ["A learned potential took the relaxation's first steps, and DFT finished it. No distortion of lower symmetry was looked for, except any that an order of spins or orbitals brings, so the crystal may be unstable against one.", "The hull is built from a list of measured and predicted phases of these elements, in the same method. Most of those were relaxed by a learned potential and then loosely by DFT, which in a few left the potential's cell as it was.", "In our tests the cohesive energies of 22 transition metals missed by 0.4 eV per atom on average, and a compound carries its elements' errors in proportion.", "The states at the Fermi level are averaged over about 0.1 eV.", "A label such as Ti1 counts that element's sites, in the structure's order.", "The formation energy is relative to ω-Zr (lower in r²SCAN than its usual form), ω-Ti (lower in r²SCAN than its usual form), ferromagnetic fcc Ni, fcc Pd (ferromagnetic in r²SCAN, unlike the real metal; the moments lower that metal by about 10 meV per Pd atom) and black As (not its usual form).", "Our list of phases has no other structure of this formula, so none was compared."], "structure": {"cell": {"a": 6.422, "b": 3.778, "c": 7.311, "beta": 90.25}, "sites": [["Zr", "1a", 0, 0, 0], ["Ti", "1a", 0.4936, 0, 0.8685], ["Ti", "1b", 0.9278, 0.5, 0.3863], ["Ni", "1a", 0.0849, 0, 0.6343], ["Ni", "1b", 0.8443, 0.5, 0.7438], ["Pd", "1a", 0.6063, 0, 0.2645], ["Pd", "1b", 0.3095, 0.5, 0.1285], ["As", "1a", 0.2051, 0, 0.3373], ["As", "1a", 0.7089, 0, 0.5856], ["As", "1b", 0.2259, 0.5, 0.7811], ["As", "1b", 0.7065, 0.5, 0.0512]], "relaxed_in": "r²SCAN", "before_relaxation": {"source": "a calculated one from the Open Quantum Materials Database", "space_group": "Pm", "cell": {"a": 6.413, "b": 3.801, "c": 7.367, "beta": 90.28}, "sites": [["Zr", "1a", 0, 0, 0], ["Ti", "1a", 0.4924, 0, 0.8674], ["Ti", "1b", 0.9283, 0.5, 0.3835], ["Ni", "1a", 0.0822, 0, 0.6325], ["Ni", "1b", 0.8358, 0.5, 0.7424], ["Pd", "1a", 0.6079, 0, 0.2615], ["Pd", "1b", 0.3105, 0.5, 0.1285], ["As", "1a", 0.2068, 0, 0.3366], ["As", "1a", 0.7034, 0, 0.5824], ["As", "1b", 0.2235, 0.5, 0.7804], ["As", "1b", 0.7058, 0.5, 0.0502]]}}, "values": {"formation_energy_eV_per_atom": -0.797, "energy_above_hull_meV_per_atom": 20, "cohesive_energy_eV_per_atom": 4.8, "band_gap_eV": 0.0, "states_at_fermi_level_per_eV_per_atom": 0.17, "unenhanced_sommerfeld_coefficient_mJ_per_K2_per_mol_of_atoms": 0.39, "density_g_per_cm3": 7.65, "volume_Å3_per_atom": 16.12, "magnetic_order": "none", "dimensions_of_bonding": 3, "is_polar": true, "nearest_neighbours_Å": {"Ni–As": 2.31, "Pd–As": 2.44, "Ti–As": 2.49, "Zr–As": 2.7}, "neighbours": {"Zr": "5 As (2 at 2.70, 1 at 2.79 and 2 at 2.87 Å), 3 Ni (1 at 2.73 and 2 at 2.84 Å), 3 Pd (2 at 2.90 and 1 at 3.19 Å) and 4 Ti (1 at 3.32, 1 at 3.39 and 2 at 3.43 Å) [1 more As at 3.55 Å]", "Ti1": "5 As (1 at 2.49, 2 at 2.63 and 2 at 2.68 Å), 3 Pd (2 at 2.93 and 1 at 2.98 Å), 3 Ni (2 at 3.08 and 1 at 3.13 Å) and 2 Zr at 3.32 and 3.39 Å", "Ti2": "5 As (2 at 2.62, 2 at 2.77 and 1 at 2.83 Å), 3 Ni (1 at 2.67 and 2 at 2.80 Å), 3 Pd (2 at 2.93 and 1 at 3.10 Å) and 2 Zr at 3.43 Å [1 more As at 3.46 Å]", "Ni1": "4 As (1 at 2.31, 2 at 2.35 and 1 at 2.44 Å), 2 Ni at 2.57 Å, 1 Zr at 2.73 Å and 3 Ti (2 at 2.80 and 1 at 3.13 Å) [NiAs₄ tetrahedron, angles 101 to 116°]", "Ni2": "4 As (2 at 2.38, 1 at 2.42 and 1 at 2.46 Å), 2 Ni at 2.57 Å, 3 Ti (1 at 2.67 and 2 at 3.08 Å) and 2 Zr at 2.84 Å [NiAs₄ tetrahedron, angles 105 to 115°]", "Pd1": "4 As (1 at 2.44, 2 at 2.53 and 1 at 2.63 Å), 2 Pd at 2.86 Å, 3 Ti (2 at 2.93 and 1 at 2.98 Å) and 1 Zr at 3.19 Å [PdAs₄ tetrahedron, angles 94 to 122°]", "Pd2": "4 As (2 at 2.52, 1 at 2.59 and 1 at 2.61 Å), 2 Pd at 2.86 Å, 2 Zr at 2.90 Å and 3 Ti (2 at 2.93 and 1 at 3.10 Å)", "As1": "1 Ni at 2.31 Å, 3 Pd (2 at 2.52 and 1 at 2.63 Å), 2 Ti at 2.62 Å and 1 Zr at 2.79 Å", "As2": "3 Ni (2 at 2.38 and 1 at 2.44 Å), 1 Pd at 2.44 Å and 3 Ti (1 at 2.49 and 2 at 2.77 Å)", "As3": "3 Ni (2 at 2.35 and 1 at 2.46 Å), 1 Pd at 2.59 Å, 2 Ti at 2.63 Å and 2 Zr at 2.87 Å", "As4": "1 Ni at 2.42 Å, 3 Pd (2 at 2.53 and 1 at 2.61 Å), 3 Ti (2 at 2.68 and 1 at 2.83 Å) and 2 Zr at 2.70 Å"}, "shortest_distances_of_other_pairs_Å": {"Zr–Zr": 3.78, "Ti–Ti": 3.78}, "lowest_mixture_of_other_formulas": [{"formula": "Ti3Ni4As4", "space_group": "Pm", "share_of_atoms": 0.333, "formation_energy_eV_per_atom": -0.76, "structure_is_from": "OQMD"}, {"formula": "Zr3Pd4As4", "space_group": "Pm", "share_of_atoms": 0.333, "formation_energy_eV_per_atom": -0.934, "structure_is_from": "OQMD"}, {"formula": "Ti3Ni2Pd2As4", "space_group": "Pm", "share_of_atoms": 0.333, "formation_energy_eV_per_atom": -0.757, "structure_is_from": "OQMD"}], "energy_above_that_mixture_meV_per_atom": 20}, "notes_on_the_results": {"notes": ["Through its 5 As, Zr shares edges with 2 Zr, 4 Ti, 3 Ni and 3 Pd, and corners with 4 Ti, 3 Ni and 5 Pd. Through its 5 As, Ti1 shares edges with 2 Zr, 2 Ti, 3 Ni and 3 Pd, and corners with 4 Zr, 4 Ti (Ti–As–Ti 133 to 136°), 5 Ni and 3 Pd. Through its 5 As, Ti2 shares edges with 2 Zr, 2 Ti, 3 Ni and 3 Pd, and corners with 4 Ti (Ti–As–Ti 133 to 136°), 3 Ni and 5 Pd. Through its 4 As, Ni1 shares edges with 1 Zr, 3 Ti and 2 Ni, and corners with 3 Zr, 3 Ti, 2 Ni (Ni–As–Ni 107°) and 6 Pd. Through its 4 As, Ni2 shares edges with 2 Zr, 3 Ti and 2 Ni, and corners with 5 Ti, 2 Ni (Ni–As–Ni 105°) and 6 Pd. Through its 4 As, Pd1 shares edges with 1 Zr, 3 Ti and 2 Pd, and corners with 3 Zr, 5 Ti, 6 Ni and 2 Pd (Pd–As–Pd 96°). Through its 4 As, Pd2 shares edges with 2 Zr, 3 Ti and 2 Pd, and corners with 2 Zr, 3 Ti, 6 Ni and 2 Pd (Pd–As–Pd 97°).", "No lower state came from starting with parallel or opposed spins.", "It has no gap, as the valence and conduction bands overlap, by at least 0.25 eV."]}, "run_times": {"relaxation_and_ground_state": ["The learned potential PET-OMat, first guess at the structure, which DFT may not use (11 atoms): 10 s on 4 vCPUs (AMD EPYC).", "r²SCAN single point, 4 runs (11 atoms): from 17 s (192 k-points, light settings) to 23 s (48 k-points, spin-polarised) on 4 vCPUs (AMD EPYC), summing to 81 s.", "r²SCAN single point, 9 runs: from 14 s (11 atoms, 192 k-points, spin-polarised, light settings) to 58 s (22 atoms, 96 k-points, spin-polarised, light settings) on 16 vCPUs, summing to 4.4 min.", "r²SCAN relaxation (11 atoms, 210 k-points, 5 steps): 18 s on 16 vCPUs (AMD EPYC).", "r²SCAN single point with band energies, 3 runs (11 atoms, 252 k-points): from 15 s (bands at 25 k-points) to 61 s (bands at 1,147 k-points) on 16 vCPUs (AMD EPYC), summing to 1.7 min.", "r²SCAN single point with band energies (11 atoms, 252 k-points, bands at 10 k-points): 37 s on 4 vCPUs (AMD EPYC).", "Together these used 1.8 vCPU-hours."]}}